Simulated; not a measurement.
{"formula": "AgAl2OCl5", "space_group": "Pbca", "property": "orbital make-up of the electronic states", "method": {"name": "r²SCAN, with Löwdin's projections of the states", "program": "our DFT code", "known_error": "In our tests on 61 crystals, our DFT code and VASP agreed within 0.05 eV on a centre and 1 point on a share nine times in ten, but another choice of orbitals often changes a share by 10 to 60% of itself, and typically moves a centre by 0.1 eV, or by 0.3 for an early metal's d and 0.7 for a metal's p."}, "notes": ["Our DFT code projects the states on free atoms' orbitals, made orthogonal by Löwdin's method, and our own script averages over energy, so counts and shares are approximate.", "A shell's centre is the mean energy of the middle 80% of its filled states, over all its element's atoms, and its marks are the means around their 10% and 90% points. Its count includes its share of the bonds, so a formally empty shell has one too.", "What a shell has below the lowest energy that is counted, as in the 2s bands of N, O and F, is left out, so its count can be short.", "Energies are from the valence-band top, and states are counted down to −12 eV. A shell may have gaps between its marks, so its centre is a mean and needn't be a level. Weight in a distant band can pull a mark far out, and the centre too.", "The shares of the highest filled and the lowest empty state are means over any states that are degenerate with them. Those within 0.3 eV can differ, since a flatter band nearby can outweigh that state.", "The remaining notes are on the crystal's structure and ground state.", "r²SCAN puts Cu's and Ag's filled d levels too high, so such a compound's gap is typically 1 to 2 eV too narrow, and can close."], "caution": "Some of these results are doubtful; see the notes after them.", "values": {"filled_shells": {"Ag 4d": {"electrons_per_atom": 9.9, "centre_eV": -1.38, "lower_mark_eV": -3.0, "upper_mark_eV": -0.4}, "Al 3p": {"electrons_per_atom": 0.8, "centre_eV": -3.76, "lower_mark_eV": -5.4, "upper_mark_eV": -1.9}, "O 2p": {"electrons_per_atom": 5.2, "centre_eV": -4.54, "lower_mark_eV": -7.1, "upper_mark_eV": -2.4}, "Cl 3p": {"electrons_per_atom": 5.5, "centre_eV": -2.48, "lower_mark_eV": -4.2, "upper_mark_eV": -1.0}}, "shares_within_0.3_eV_of_the_valence_band_top_percent": {"Ag 4d": 54, "Cl 3p": 43, "Al 3p": 1, "the rest": 2}, "shares_within_0.3_eV_of_the_conduction_band_bottom_percent": {"Cl 3p": 9, "Al 3p": 2, "the rest": 89}, "shares_of_the_highest_filled_state_percent": {"Ag 4d": 51, "Cl 3p": 47, "the rest": 1}, "shares_of_the_lowest_empty_state_percent": {"Cl 3p": 8, "Al 3p": 1, "the rest": 92}}, "structure": {"cell": {"a": 11.295, "b": 12.349, "c": 13.056}, "sites": [["Ag", "8c", 0.0203, 0.154, 0.1938], ["Al", "8c", 0.0156, 0.6056, 0.0011], ["Al", "8c", 0.2085, 0.0401, 0.6368], ["O", "8c", 0.0882, 0.0111, 0.5544], ["Cl", "8c", 0.0568, 0.2116, 0.3869], ["Cl", "8c", 0.1178, 0.6883, 0.8893], ["Cl", "8c", 0.1295, 0.0181, 0.0711], ["Cl", "8c", 0.1781, 0.5327, 0.2834], ["Cl", "8c", 0.2164, 0.2131, 0.6454]], "relaxed_in": "r²SCAN", "starting_structure": "a measured one from the Crystallography Open Database"}, "ground_state": {"method": "r²SCAN", "program": "our DFT code", "energy_above_hull_meV_per_atom": 4, "magnetic_order": "none"}, "notes_on_the_results": {"notes": ["The rest of the states lies in shells that aren't named, such as most elements' outer s, or in no orbital, as between the atoms. At the conduction-band bottom it is so large that the named shells are a poor description. Most metals' empty p shells aren't projected on, so their neighbours' counts and shares take in part of that weight."]}, "run_times": {"this_property": ["Our DFT code, r²SCAN single point with density of states (72 atoms, 3×3×3 k-mesh, 5×5×5 k-mesh for the density of states): 6.0 min on 16 vCPUs (Intel Xeon)."]}}